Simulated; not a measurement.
{"formula": "Fr2AgCl5", "space_group": "I4mm", "property": "relaxed structure and formation energy", "method": {"name": "r²SCAN+rVV10", "program": "dft", "known_error": "On compounds with a large volume per atom in our tests, it missed measured formation enthalpies by 0.06 eV per atom and volumes by 1.7% on average."}, "notes": ["A learned potential took the relaxation's first steps, and DFT finished it. No distortion of lower symmetry was looked for, except any that an order of spins or orbitals brings, so the crystal may be unstable against one.", "The values with spin–orbit coupling rest on a further run, with no atom moved. All the others leave it out.", "The hull is built from a list of measured and predicted phases of these elements, in the same method. Most of those were relaxed by a learned potential and then loosely by DFT, which in a few left the potential's cell as it was.", "A label such as Cl1 counts that element's sites, in the structure's order.", "The formation energy is relative to bcc Fr (a calculated form, as the solid has never been made), fcc Ag and Cl₂ molecules.", "Our list of phases has no other structure of this formula, so none was compared.", "Nearly all the compounds of Fr from which the hull is built are copies of like elements' compounds, so a missing competing phase is likelier than usual.", "Francium has no stable isotope, so this crystal is radioactive."], "caution": "Some of these results are doubtful; see the notes after them.", "values": {"formation_energy_eV_per_atom": -1.411, "energy_above_hull_meV_per_atom": 60, "band_gap_eV": 0.53, "gap_is_direct": false, "least_direct_gap_eV": 0.72, "density_g_per_cm3": 4.52, "volume_Å3_per_atom": 33.55, "magnetic_order": "none", "formation_energy_with_spin_orbit_eV_per_atom": -1.412, "band_gap_with_spin_orbit_eV": 0.52, "least_direct_gap_with_spin_orbit_eV": 0.7, "dimensions_of_bonding": 3, "is_polar": true, "nearest_neighbours_Å": {"Ag–Cl": 2.35, "Fr–Cl": 3.6}, "neighbours": {"Fr": "10 Cl (4 at 3.60 and 6 at 3.65 Å)", "Ag": "5 Cl (4 at 2.35 and 1 at 2.82 Å) [AgCl₅ square pyramid]", "Cl1": "1 Ag at 2.82 Å and 4 Fr at 3.65 Å", "Cl2": "1 Ag at 2.35 Å and 4 Fr (2 at 3.60 and 2 at 3.65 Å)"}, "lowest_mixture_of_other_formulas": [{"formula": "FrAgCl3", "space_group": "I4/mmm", "share_of_atoms": 0.625, "formation_energy_eV_per_atom": -1.383, "structure_is_by_analogy": true}, {"formula": "FrCl3", "space_group": "Pnma", "share_of_atoms": 0.25, "formation_energy_eV_per_atom": -1.294, "structure_is_by_analogy": true}, {"formula": "FrCl", "space_group": "Pm-3m", "share_of_atoms": 0.125, "formation_energy_eV_per_atom": -2.266, "structure_is_by_analogy": true}], "energy_above_that_mixture_meV_per_atom": 60}, "structure": {"cell": {"a": 7.25, "c": 10.21}, "sites": [["Fr", "4b", 0, 0.5, 0], ["Ag", "2a", 0, 0, 0.231], ["Cl", "2a", 0, 0, 0.9551], ["Cl", "8c", 0.2283, 0.2283, 0.2532]], "relaxed_in": "r²SCAN+rVV10", "before_relaxation": {"source": "a guess, made by putting other elements into another crystal's structure, with its cell estimated from like compounds, by learned potentials and a fit to DFT's volumes", "space_group": "I4mm", "cell": {"a": 7.505, "c": 10.015}, "sites": [["Fr", "4b", 0, 0.5, 0], ["Ag", "2a", 0, 0, 0.2321], ["Cl", "2a", 0, 0, 0.9536], ["Cl", "8c", 0.2239, 0.2239, 0.2555]]}}, "notes_on_the_results": {"notes": ["With a gap as narrow as this crystal's, r²SCAN+rVV10 can put the wrong valley lowest, as it does in Ge.", "The relaxed crystal is itself among the listed phases, one built by analogy with a form of Cs₂AgCl₅.", "No moments survive from a start with parallel spins.", "The band gap is indirect, from Γ to the zone-boundary point k = (0.5, 0.5, 0.5). The least direct gap lies at a point near k = (0.17, 0.17, 0). Here k is in the reciprocal axes of the conventional cell.", "At its size, the gap in r²SCAN+rVV10 is typically 20 to 40% too narrow, by our tests, and can be under half the real one."]}, "run_times": {"relaxation_and_ground_state": ["The learned potential PET-MAD, first guess at the structure, which DFT may not use (8 atoms): 15 s on 4 vCPUs (AMD EPYC).", "r²SCAN+rVV10 single point, 4 runs (8 atoms): from 42 s (5×5×5 k-mesh) to 1.8 min (45 k-points, spin-polarised) on 4 vCPUs (Intel Xeon), summing to 4.4 min.", "r²SCAN+rVV10 relaxation (8 atoms, 75 k-points, 7 steps): 4.1 min on 4 vCPUs (Intel Xeon).", "r²SCAN+rVV10 single point with band energies (8 atoms, 5×5×5 k-mesh, bands at 62 k-points): 29 s on 16 vCPUs (Intel Xeon).", "r²SCAN+rVV10 single point with band energies (8 atoms, 5×5×5 k-mesh, bands at 30 k-points): 92 s on 4 vCPUs (Intel Xeon).", "r²SCAN+rVV10+SOC single point with band energies (8 atoms, 75 k-points, bands at 10 k-points): 38 s on 16 vCPUs (Intel Xeon).", "Together these used 59 vCPU-minutes."]}}